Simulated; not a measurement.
{"formula": "Ba3Ga2Ge3", "space_group": "Cmcm", "property": "plasma frequency and Fermi velocity", "method": {"name": "r²SCAN", "program": "The DFT code and BoltzTraP2 26.3.1", "known_error": "In our tests on 28 metals, its plasma frequencies missed the measured ones by 13% in the median and were mostly too high, most of all in the magnets Fe and FeSn, at 1.7 and 2.6 times the measured."}, "notes": ["BoltzTraP2 interpolated the bands from 1571 irreducible k-points. The sums over the Fermi surface are at 300 K, without spin–orbit coupling. The plasma frequency is Drude's, unscreened. All electrons are taken to have one mean free path λ, which isn't calculated. Correlations that make electrons heavier are left out."], "structure": {"cell": {"a": 4.653, "b": 12.838, "c": 15.351}, "sites": [["Ba", "4c", 0, 0.1493, 0.25], ["Ba", "8f", 0, 0.4281, 0.103], ["Ga", "8f", 0, 0.2653, 0.5979], ["Ge", "4c", 0, 0.842, 0.25], ["Ge", "8f", 0, 0.1569, 0.0443]], "relaxed_in": "r²SCAN", "starting_structure": "a calculated one from the Alexandria database"}, "values": {"plasma_frequency_eV": 1.87, "rms_fermi_velocity_1e5_m_per_s": 3.74, "resistivity_times_mean_free_path_1e-16_ohm_m2": 55.7, "lowest_plasma_frequency_eV": 1.17, "highest_plasma_frequency_eV": 2.61, "resistivity_times_mean_free_path_along_best_axis_1e-16_ohm_m2": 30.0, "resistivity_times_mean_free_path_along_worst_axis_1e-16_ohm_m2": 124}, "ground_state": {"method": "r²SCAN", "program": "dft", "energy_above_hull_meV_per_atom": 61, "magnetic_order": "none"}, "notes_on_the_results": {"notes": ["The plasma frequency is 2.61 eV along a, 1.52 along c and 1.17 along b, with a root mean square of 1.87. On their own k-mesh, these sums have 0.27 states per eV and atom at the Fermi level.", "The resistivity times λ is 30.0 × 10⁻¹⁶ Ω m² along a, 80.3 along c and 124 along b, with a harmonic mean of 55.7."]}, "run_times": {"this_property": ["r²SCAN single point with band energies, 9 runs (16 atoms, 108 k-points): from 21 s (bands at 42 k-points) to 3.4 min (bands at 1,571 k-points) on 16 vCPUs, summing to 9.7 min.", "BoltzTraP2, band interpolation and Boltzmann transport, 5 runs (16 atoms, 8 bands): from 3 s (42 irreducible k-points) to 21 s (1,571 irreducible k-points) on 4 vCPUs (AMD EPYC), summing to 38 s.", "Together these used 2.6 vCPU-hours."]}}